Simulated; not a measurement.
{"formula": "Tl2CeU3O12", "space_group": "R-3m", "property": "refractive index and optical absorption", "method": {"name": "r²SCAN with spin–orbit coupling, by independent particles, with the shift that would give HSE06's gap without the coupling, and without excitons, local fields or phonons", "program": "dft", "known_error": "In our tests it missed 15 measured gaps of compounds of Tl, Pb or Bi by 0.4 eV on average, mostly too low, and eight refractive indices were 4% too high."}, "notes": ["Each transition is smeared by 0.1 eV, which limits how well an onset is placed.", "The remaining notes are on the crystal's structure and ground state.", "Where empty 5f levels set the gap, that in r²SCAN can be far narrower than a hybrid functional's, and we haven't tested it against measurement.", "With spin–orbit coupling a gap in r²SCAN is usually too narrow, so it needn't be nearer the real one than the gap without."], "structure": {"cell": {"a": 8.041, "c": 19.401}, "sites": [["Tl", "6c", 0, 0, 0.3173], ["Ce", "3a", 0, 0, 0], ["U", "9d", 0.5, 0, 0.5], ["O", "18h", 0.1188, 0.8812, 0.1894], ["O", "18h", 0.1325, 0.8675, 0.9337]], "relaxed_in": "r²SCAN", "starting_structure": "a calculated one from the Alexandria database"}, "values": {"refractive_index_at_long_wavelengths": 2.05, "electronic_permittivity": 4.18, "refractive_index_at_589_nm": 2.13, "refractive_index_at_589_nm_by_polarisation": {"across c": 2.11, "along c": 2.16}, "birefringence_at_long_wavelengths": 0.044, "birefringence_at_589_nm": 0.042, "abbe_number": 16, "onset_of_direct_absorption_at_1_per_μm_eV": 3.33, "onset_above_band_gap_eV": 0.14, "onset_of_direct_absorption_at_10_per_μm_eV": 3.87, "direct_absorption_at_589_nm_per_μm": 0, "efficiency_of_an_ideal_solar_cell_0.5_μm_thick_by_direct_absorption_percent": 2.2}, "ground_state": {"method": "r²SCAN", "program": "dft", "energy_above_hull_meV_per_atom": 72, "magnetic_order": "none"}, "notes_on_the_results": {"notes": ["Every transition is moved up by 1.50 eV, which without the coupling would make the least direct gap 3.54 eV, as in HSE06. The coupling narrows r²SCAN's least direct gap by 0.32 eV, to 1.72 eV, which the shift makes 3.22 eV. It narrows r²SCAN's band gap by 0.33 eV, and the same change turns the 3.52 eV in HSE06 into 3.19 eV.", "The polarisations' onsets lie close together: their spread, from where one reaches 1 per μm to where all do, is 0.07 eV.", "Up to 10 eV, the mean ε₂, smoothed by 0.1 eV, has a peak of 5.0 at 8.5 eV.", "Sunlight (AM1.5G) offers 1.1 mA/cm² above the band gap of 3.19 eV, of which a film 500 nm thick on a mirror, with no reflection at its front, absorbs 0.8. With only the radiative loss of a perfect absorber with that gap, a film's efficiency would be 2.2%.", "Without the coupling, by the same functional and shift, absorption would reach 1 per μm at 3.72 eV, which is 0.20 eV above its band gap of 3.52 eV; the index at 589 nm would be 2.13; the Abbe number would be 17.4; a film's efficiency would be 0.5%.", "With an empty 5f shell, the real absorption can begin far under HSE06's gap. UO₃'s begins about 1 eV under it (Wei et al., Chem. Sci. 16, 6744, 2025), and uranyl salts absorb from 2.5 eV (Skrodzki et al., Sci. Rep. 8, 11629, 2018), though our HSE06 gives UO₂F₂ a gap of 5.0 eV. r²SCAN misplaces the f levels of Ce and uranium, so the transitions from or to them are unreliable."]}, "run_times": {"this_property": ["r²SCAN single point (18 atoms, 3×3×3 k-mesh): 11 s on 4 vCPUs (Intel Xeon).", "HSE06 single point with band energies (18 atoms, 3×3×3 k-mesh, bands at 3 k-points): 75 s on 16 vCPUs (Intel Xeon).", "r²SCAN+SOC single point with band energies (18 atoms, 3×3×3 k-mesh, with a search for the band edges over many further k-points): 17 s on 16 vCPUs (Intel Xeon).", "r²SCAN+SOC single point with independent-particle optics (18 atoms, 3×3×3 k-mesh, 12×12×12 k-mesh for the optics, 236 empty bands): 28 min on 32 vCPUs (AMD EPYC).", "r²SCAN single point with independent-particle optics (18 atoms, 3×3×3 k-mesh, 12×12×12 k-mesh for the optics, 194 bands): 95 s on 16 vCPUs (Intel Xeon).", "r²SCAN single point with independent-particle optics (18 atoms, 4×4×4 k-mesh, 194 bands, k·p interpolation between the k-points): 2.5 min on 4 vCPUs (AMD EPYC).", "Together these used 16 vCPU-hours."]}}